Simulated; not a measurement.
{"material": "amorphous SiO₂/largely crystalline HfO₂ with an oxide layer of 75% Y and 25% Ti", "family": "dipole layers between amorphous silica and largely crystalline hafnia", "design": {"dopant": "Ti", "codopant": "Y", "share": 75}, "added_cations_1e14_per_cm2": {"Ti": 1.81, "Y": 5.44}, "method": "Learned potentials made this structure. NEP89 quenched the two films, and PET-MAD relaxed them, and then, with every mass set to 25 u, melted the middle of the stack at 5000 K, held it at 3200 K for 4.5 ps, cooled it to 1400 K in 9 ps and then to 100 K, and relaxed it. r²SCAN at 500 eV (PAW, Γ point, dipole correction) then relaxed it for up to 12 steps, towards 0.12 eV/Å. Atoms tagged 0 stayed where the potentials put them, and those tagged 2 moved as one body. The undoped stacks' and crystalline oxides' values were calculated beforehand in the DFT code, with the same PAW files. A threshold shift is the vacuum step of a blank, which is the same stack with a layer of HfO₂, less this stack's.", "check_against_measurements": "This method missed its check: for six elements, differences between mean shifts were 0.32 V off, where 0.25 was allowed and predicting no change gives 0.44. That supports a large change's direction, and not its size. The other quantities are unchecked. Measured with Ti alone, in other stacks: about +0.25 V for 1 nm of its oxide (Maeng et al., Applied Physics Letters 96, 082905, 2010). Measured with Y alone, in other stacks: −0.14 V for 0.1 nm of its oxide, and −0.22 V for 0.7 nm (Zheng et al., IEEE Transactions on Electron Devices, 2022).", "limits": "There is no silicon channel, gate metal or fixed charge, and the layer was put at the interface by hand. The potentials have no explicit long-range electrostatics. PET-MAD's energies favour large dipoles more than r²SCAN's do, so it probably exaggerates differences between layers. The slab's free faces can set its gap. The melt's height is fixed by an assumed volume for each oxide, which the added thickness mostly repeats.", "note": "This is one small glass. Its step scatters from glass to glass by 0.6 to 1.2 V, depending on the layer, so only the mean of many is a prediction. A state's shares are as the DFT code divides it among the atoms, and another division would give other shares.", "zero_of_the_shifts": "The blank only adds HfO₂ to HfO₂, which should shift nothing, yet its vacuum step lies 0.26 ± 0.05 V from that of the stack with no layer, for an unknown cause. So the zero of these shifts is unsure by about that much, and those from the blank were mostly more negative than the measured ones. This layer's mean shift is negative from the blank and positive from the stack with no layer, so the calculation doesn't show which way it moves a threshold.", "threshold_shift_of_all_cells_V": {"mean": -0.217, "standard_error": 0.07, "cells": 128, "mean_from_the_stack_with_no_layer": 0.047}, "r2SCAN": {"vacuum_step_hafnia_less_silica_eV": -1.816, "slab_gap_eV": 3.191, "highest_filled_state_shares": {"O": 0.95, "Si": 0.02, "Hf": 0.0, "Ti": 0.02, "Y": 0.02}, "lowest_empty_state_shares": {"O": 0.19, "Si": 0.0, "Hf": 0.02, "Ti": 0.78, "Y": 0.01}, "threshold_shift_V": 0.176, "largest_force_left_eV_per_angstrom": 0.071, "dopants": {"Ti": {"effective_coordination_number": 4.33, "oxygen_bond_angstrom": 1.866, "share_of_its_oxygens_on_Si": 0.25, "share_of_its_oxygens_on_Hf": 0.5}, "Y": {"effective_coordination_number": 4.91, "oxygen_bond_angstrom": 2.238, "share_of_its_oxygens_on_Si": 0.29, "share_of_its_oxygens_on_Hf": 0.75}}, "Si_O_Si_bridges": 44, "oxygens_on_one_Si": 8, "O_O_bonds": 0}, "HSE06_on_that_structure": {"vacuum_step_hafnia_less_silica_eV": -1.922, "slab_gap_eV": 4.468}, "structure_from_the_learned_potentials": {"cell_angstrom": [10.5, 10.5, 29.0], "elements": "O O Si O Si O Si O O O O Si O Si O O Si O O O O O O Si O O O O Si O O O Si Si Si O O Si O O Si O Si O O Si Si O O Si O Si Si O Si Si O O O O O O O O O O O Si O O Si Si O O Hf Hf O O O Hf Hf O O O O Hf Hf O Hf O Hf Hf O O O O O O O Hf Hf O O O O O O O O O Hf Hf O O O Hf Hf O O Hf O Hf O O O O Hf O Hf Hf O Hf Hf O O O O O Hf O Hf O O O Ti Y Y O Y O O O Y O Ti O O Y O O Y O O O O", "tags": "000011001110110101010000001100001000010110110011101011110100011001001010111221221112122122212111212211112111122112121222212221112221122212121221111111111111111111111", "positions_angstrom": [[2.664, 7.051, 7.379], [5.564, 3.476, 7.851], [6.219, 0.589, 6.881], [2.446, 10.055, 8.791], [4.154, 2.589, 11.626], [8.234, 9.896, 10.122], [6.163, 3.412, 6.35], [1.375, 8.033, 5.346], [5.146, 4.701, 14.816], [6.395, 6.686, 9.764], [10.309, 7.454, 12.141], [8.824, 4.387, 7.168], [5.373, 2.935, 12.649], [5.268, 10.361, 11.394], [7.292, 1.156, 7.993], [1.154, 5.351, 11.158], [5.41, 6.345, 5.857], [3.889, 6.962, 9.795], [6.736, 7.254, 5.547], [0.308, 10.242, 10.046], [0.376, 8.959, 7.598], [8.032, 5.595, 7.848], [9.531, 3.603, 8.408], [0.558, 3.048, 8.43], [3.46, 4.846, 8.429], [6.916, 9.828, 6.146], [5.102, 8.861, 10.846], [6.105, 0.796, 10.345], [0.179, 8.973, 5.999], [4.008, 6.889, 5.162], [3.392, 2.081, 8.451], [5.607, 4.732, 5.533], [1.244, 3.753, 11.396], [7.649, 8.38, 6.338], [3.836, 6.4, 8.306], [9.908, 4.815, 6.028], [5.872, 1.86, 5.884], [9.487, 0.298, 10.717], [5.21, 6.528, 7.455], [1.23, 7.819, 9.914], [9.7, 2.0, 13.134], [7.77, 8.082, 7.948], [5.209, 7.235, 10.707], [8.803, 7.026, 10.179], [9.162, 8.438, 5.7], [3.307, 0.58, 7.828], [7.779, 6.812, 8.947], [2.368, 9.889, 15.951], [0.068, 3.138, 12.366], [0.934, 4.253, 5.922], [2.681, 3.207, 12.008], [4.21, 3.451, 8.714], [7.506, 0.783, 9.554], [5.928, 10.13, 12.862], [1.086, 9.194, 9.063], [8.745, 7.08, 11.849], [0.987, 2.714, 5.3], [4.606, 3.352, 10.273], [1.383, 4.032, 7.451], [1.86, 5.415, 5.289], [4.829, 0.07, 7.576], [1.1, 3.02, 9.941], [8.752, 1.686, 10.149], [2.594, 0.757, 6.373], [7.766, 3.491, 6.369], [8.335, 5.624, 12.382], [0.278, 0.039, 5.493], [2.464, 6.873, 5.759], [7.739, 8.135, 12.669], [0.528, 1.597, 7.682], [1.192, 7.014, 11.372], [1.073, 1.298, 6.152], [4.982, 3.579, 20.24], [9.983, 3.503, 20.076], [9.087, 5.432, 19.654], [2.465, 8.816, 23.417], [0.995, 8.818, 22.023], [0.623, 5.231, 18.443], [8.966, 8.827, 21.816], [2.467, 1.814, 23.416], [8.645, 8.709, 19.714], [5.042, 0.049, 20.187], [7.575, 6.967, 19.84], [1.319, 0.067, 23.837], [10.134, 10.498, 20.134], [2.466, 5.312, 23.414], [10.383, 3.565, 22.301], [2.195, 2.873, 19.397], [7.72, 5.317, 23.401], [3.764, 7.064, 23.787], [5.129, 7.066, 22.311], [3.828, 1.898, 19.709], [3.763, 0.065, 23.792], [2.052, 5.005, 14.075], [9.957, 8.826, 18.059], [4.731, 9.079, 17.772], [8.966, 1.816, 21.819], [2.458, 6.758, 16.62], [0.998, 5.314, 22.018], [5.127, 0.066, 22.313], [0.59, 3.167, 18.345], [5.282, 4.945, 17.745], [2.611, 0.124, 19.68], [7.611, 10.327, 19.019], [3.712, 8.82, 21.831], [4.228, 1.767, 15.228], [10.222, 7.174, 20.06], [2.765, 3.579, 16.566], [4.721, 8.022, 14.717], [6.241, 8.817, 22.017], [5.13, 3.565, 22.31], [1.549, 5.063, 15.854], [7.49, 4.196, 19.565], [6.244, 1.814, 22.024], [8.18, 2.489, 13.619], [10.385, 7.066, 22.299], [3.909, 8.936, 19.696], [9.016, 7.069, 23.769], [6.573, 0.064, 23.836], [7.718, 8.817, 23.402], [8.969, 5.318, 21.816], [5.794, 5.33, 19.543], [1.319, 3.566, 23.837], [9.015, 0.069, 23.779], [3.715, 1.813, 21.83], [4.871, 1.901, 17.986], [3.535, 8.43, 16.309], [9.089, 2.323, 17.817], [7.721, 1.815, 23.407], [10.381, 0.069, 22.304], [3.764, 3.561, 23.786], [4.826, 3.488, 16.397], [0.953, 10.215, 18.676], [6.244, 5.317, 22.016], [6.574, 3.569, 23.832], [1.322, 7.063, 23.832], [4.839, 7.128, 20.12], [9.014, 3.568, 23.772], [0.614, 7.143, 17.915], [3.715, 5.312, 21.83], [8.848, 2.769, 15.834], [0.997, 1.817, 22.022], [6.575, 7.068, 23.83], [6.714, 10.002, 15.315], [8.697, 6.254, 15.972], [2.069, 1.513, 15.559], [6.191, 0.26, 17.404], [7.493, 7.393, 15.254], [6.816, 4.583, 13.311], [8.79, 6.185, 17.751], [0.022, 6.622, 15.93], [2.454, 7.363, 12.284], [3.727, 6.263, 13.555], [6.83, 2.258, 16.102], [6.596, 8.594, 14.142], [8.22, 4.617, 15.302], [1.043, 1.284, 17.497], [6.045, 1.375, 14.137], [4.017, 0.929, 11.635], [5.32, 6.377, 12.09], [8.184, 2.03, 19.758], [9.692, 0.598, 12.302], [10.321, 1.714, 14.634], [0.126, 3.706, 16.311], [2.104, 8.403, 18.596]]}, "structure_after_r2SCAN": {"cell_angstrom": [10.5, 10.5, 29.0], "elements": "O O Si O Si O Si O O O O Si O Si O O Si O O O O O O Si O O O O Si O O O Si Si Si O O Si O O Si O Si O O Si Si O O Si O Si Si O Si Si O O O O O O O O O O O Si O O Si Si O O Hf Hf O O O Hf Hf O O O O Hf Hf O Hf O Hf Hf O O O O O O O Hf Hf O O O O O O O O O Hf Hf O O O Hf Hf O O Hf O Hf O O O O Hf O Hf Hf O Hf Hf O O O O O Hf O Hf O O O Ti Y Y O Y O O O Y O Ti O O Y O O Y O O O O", "tags": "000011001110110101010000001100001000010110110011101011110100011001001010111221221112122122212111212211112111122112121222212221112221122212121221111111111111111111111", "positions_angstrom": [[2.664, 7.051, 7.379], [5.564, 3.476, 7.851], [6.219, 0.589, 6.881], [2.446, 10.055, 8.791], [4.162, 2.636, 11.614], [8.232, 9.933, 10.142], [6.163, 3.412, 6.35], [1.375, 8.033, 5.346], [5.238, 4.972, 14.658], [6.453, 6.718, 9.774], [10.415, 7.539, 12.098], [8.824, 4.387, 7.168], [5.399, 3.03, 12.586], [5.308, 10.446, 11.345], [7.292, 1.156, 7.993], [1.281, 5.422, 11.122], [5.41, 6.345, 5.857], [3.94, 6.988, 9.783], [6.736, 7.254, 5.547], [0.315, 10.225, 10.056], [0.376, 8.959, 7.598], [8.032, 5.595, 7.848], [9.531, 3.603, 8.408], [0.558, 3.048, 8.43], [3.46, 4.846, 8.429], [6.916, 9.828, 6.146], [5.137, 8.941, 10.811], [6.123, 0.892, 10.299], [0.179, 8.973, 5.999], [4.008, 6.889, 5.162], [3.392, 2.081, 8.451], [5.607, 4.732, 5.533], [1.304, 3.826, 11.356], [7.649, 8.38, 6.338], [3.836, 6.4, 8.306], [9.908, 4.815, 6.028], [5.872, 1.86, 5.884], [9.505, 0.326, 10.707], [5.21, 6.528, 7.455], [1.282, 7.816, 9.853], [9.739, 2.126, 13.047], [7.77, 8.082, 7.948], [5.259, 7.314, 10.669], [8.885, 7.07, 10.131], [9.162, 8.438, 5.7], [3.307, 0.58, 7.828], [7.826, 6.82, 8.937], [2.443, 10.271, 15.848], [0.08, 3.271, 12.282], [0.934, 4.253, 5.922], [2.678, 3.187, 12.026], [4.21, 3.451, 8.714], [7.537, 0.818, 9.543], [6.042, 10.291, 12.78], [1.092, 9.2, 9.048], [8.85, 7.195, 11.796], [0.987, 2.714, 5.3], [4.59, 3.403, 10.268], [1.383, 4.032, 7.451], [1.86, 5.415, 5.289], [4.829, 0.07, 7.576], [1.148, 3.063, 9.921], [8.795, 1.715, 10.115], [2.594, 0.757, 6.373], [7.766, 3.491, 6.369], [8.454, 5.756, 12.366], [0.278, 0.039, 5.493], [2.464, 6.873, 5.759], [7.86, 8.287, 12.57], [0.528, 1.597, 7.682], [1.291, 7.081, 11.332], [1.073, 1.298, 6.152], [5.152, 4.006, 20.004], [10.138, 3.992, 19.847], [9.233, 5.919, 19.426], [2.657, 9.283, 23.172], [1.186, 9.286, 21.778], [0.91, 5.643, 18.124], [9.157, 9.294, 21.571], [2.659, 2.281, 23.171], [8.878, 9.19, 19.469], [5.208, 0.488, 19.949], [7.79, 7.457, 19.584], [1.511, 0.534, 23.592], [10.386, 10.89, 19.87], [2.658, 5.779, 23.169], [10.575, 4.032, 22.056], [2.335, 3.289, 19.199], [7.912, 5.784, 23.156], [3.956, 7.532, 23.541], [5.321, 7.533, 22.066], [3.965, 2.318, 19.498], [3.955, 0.532, 23.547], [2.214, 5.176, 13.892], [10.148, 9.24, 17.786], [4.914, 9.483, 17.572], [9.158, 2.283, 21.574], [2.638, 7.115, 16.206], [1.19, 5.782, 21.773], [5.319, 0.533, 22.068], [0.741, 3.596, 18.136], [5.38, 5.319, 17.524], [2.782, 0.525, 19.398], [7.805, 10.792, 18.851], [3.903, 9.287, 21.586], [4.382, 1.998, 15.144], [10.434, 7.609, 19.804], [2.886, 3.894, 16.384], [4.875, 8.383, 14.607], [6.433, 9.284, 21.772], [5.322, 4.032, 22.065], [1.667, 5.374, 15.642], [7.638, 4.678, 19.307], [6.435, 2.281, 21.779], [8.235, 2.659, 13.495], [10.576, 7.534, 22.054], [4.079, 9.362, 19.458], [9.208, 7.536, 23.524], [6.765, 0.531, 23.59], [7.91, 9.285, 23.157], [9.161, 5.785, 21.571], [5.913, 5.754, 19.297], [1.511, 4.033, 23.592], [9.206, 0.536, 23.534], [3.907, 2.28, 21.585], [5.055, 2.31, 17.828], [3.652, 8.833, 16.17], [9.242, 2.718, 17.654], [7.913, 2.282, 23.162], [10.573, 0.536, 22.059], [3.955, 4.029, 23.541], [4.938, 3.787, 16.243], [1.154, 10.61, 18.355], [6.435, 5.784, 21.771], [6.766, 4.037, 23.587], [1.514, 7.531, 23.587], [5.021, 7.572, 19.883], [9.206, 4.035, 23.527], [0.764, 7.534, 17.579], [3.907, 5.779, 21.585], [8.957, 3.069, 15.679], [1.189, 2.284, 21.776], [6.767, 7.535, 23.585], [6.937, 10.261, 15.209], [8.861, 6.508, 15.72], [2.193, 1.875, 15.326], [6.358, 0.64, 17.26], [7.598, 7.635, 15.163], [6.808, 4.783, 13.125], [9.057, 6.596, 17.509], [0.17, 6.964, 15.626], [2.55, 7.522, 12.207], [3.835, 6.576, 13.577], [6.947, 2.548, 15.963], [6.74, 8.846, 14.052], [8.258, 4.877, 15.15], [1.191, 1.73, 17.27], [6.2, 1.568, 14.036], [4.037, 0.977, 11.598], [5.394, 6.493, 12.077], [8.29, 2.523, 19.554], [9.731, 0.69, 12.278], [10.382, 1.926, 14.545], [0.203, 4.083, 16.082], [2.338, 8.764, 18.25]]}, "run_times": ["melt and quench of 2 cells with the learned potential PET-MAD, 64 runs (165 atoms): 2,120 to 9,281 s each on 4 vCPUs (AMD EPYC, Intel Xeon).", "r²SCAN relaxation, 128 runs (165 atoms): 113 to 1,138 s each on 16 vCPUs (AMD EPYC, Intel Xeon).", "HSE06 single point, 4 runs (165 atoms): 720 to 931 s each on 16 vCPUs (Intel Xeon)."]}